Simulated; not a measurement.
{"formula": "C16H13IN2O", "space_group": "P-1", "property": "refractive index and optical absorption", "method": {"name": "r²SCAN+rVV10 by independent particles, moved to HSE06's gap, without excitons, local fields, phonons or spin–orbit coupling", "program": "dft", "known_error": "In our tests on three crystals of molecules or rare-gas atoms the refractive index was 6 to 9% too high, partly because their relaxed cells are denser than the measured ones."}, "notes": ["Local fields, which are strong in a molecule or a molecular ion, would lower the index most along its bonds, and can halve the birefringence, though they hardly changed a carbonate's. If p, d or f levels of I form a band edge, spin–orbit coupling mixes them, which can brighten a weak or forbidden transition, though not one that parity forbids, and can shrink the spread between polarisations.", "The onsets rest on HSE06's gap, which is too narrow in such crystals, and leave out excitons, which lower a real edge and so take back much of that error, or reverse it. In our two tests, that gap lay 0.3 and 0.4 eV above the measured edge of absorption.", "Coordinates of k are in the reciprocal axes of the conventional cell.", "The remaining notes are on the crystal's structure and ground state.", "In a crystal of molecules, the gap in r²SCAN+rVV10 was typically 35 to 45% narrower than by G₀W₀ in our tests."], "values": {"refractive_index_at_long_wavelengths": 1.83, "electronic_permittivity": 3.35, "refractive_index_at_589_nm": 1.88, "refractive_index_at_589_nm_by_polarisation": {"nearly perpendicular to the ab plane": 1.75, "at 38° from a": 1.84, "at 42° from b": 2.04}, "birefringence_at_long_wavelengths": 0.252, "birefringence_at_589_nm": 0.286, "abbe_number": 22, "onset_of_direct_absorption_at_1_per_μm_eV": 4.11, "onset_above_band_gap_eV": 0.02, "onset_of_direct_absorption_at_10_per_μm_eV": 4.16, "direct_absorption_at_589_nm_per_μm": 0, "efficiency_of_an_ideal_solar_cell_0.5_μm_thick_by_direct_absorption_percent": 0.0}, "structure": {"cell": {"a": 8.256, "b": 8.544, "c": 9.891, "alpha": 102.16, "beta": 95.86, "gamma": 95.49}, "sites": [["C", "2i", 0.0226, 0.448, 0.3224], ["C", "2i", 0.0424, 0.1913, 0.3516], ["C", "2i", 0.1166, 0.0606, 0.3778], ["C", "2i", 0.1348, 0.3689, 0.7195], ["C", "2i", 0.1362, 0.3391, 0.3593], ["C", "2i", 0.1402, 0.7946, 0.6825], ["C", "2i", 0.1845, 0.9532, 0.9309], ["C", "2i", 0.2301, 0.9313, 0.797], ["C", "2i", 0.2478, 0.5302, 0.7369], ["C", "2i", 0.2632, 0.0797, 0.036], ["C", "2i", 0.2867, 0.0812, 0.4122], ["C", "2i", 0.305, 0.36, 0.3936], ["C", "2i", 0.3557, 0.0364, 0.7696], ["C", "2i", 0.3802, 0.2286, 0.4203], ["C", "2i", 0.3893, 0.1853, 0.0099], ["C", "2i", 0.4345, 0.1614, 0.8765], ["H", "2i", 0.0465, 0.9446, 0.3705], ["H", "2i", 0.0883, 0.8702, 0.953], ["H", "2i", 0.1298, 0.3344, 0.8197], ["H", "2i", 0.1766, 0.2696, 0.6481], ["H", "2i", 0.1496, 0.7183, 0.4789], ["H", "2i", 0.2282, 0.0957, 0.1401], ["H", "2i", 0.3247, 0.5285, 0.6529], ["H", "2i", 0.3252, 0.5619, 0.837], ["H", "2i", 0.3459, -0.0212, 0.4313], ["H", "2i", 0.3759, 0.4748, 0.3974], ["H", "2i", 0.3905, 0.0195, 0.6658], ["H", "2i", 0.4501, 0.283, 0.0929], ["H", "2i", 0.5125, 0.2395, 0.4446], ["O", "2i", 0.2217, 0.7838, 0.5638], ["N", "2i", 0.0314, 0.6017, 0.3341], ["N", "2i", 0.1256, 0.6413, 0.7291], ["I", "2i", 0.3694, 0.6885, 0.1682]], "relaxed_in": "r²SCAN+rVV10", "starting_structure": "a measured one from the Crystallography Open Database"}, "ground_state": {"method": "r²SCAN+rVV10", "program": "dft", "energy_above_hull_meV_per_atom": 240, "magnetic_order": "none"}, "notes_on_the_results": {"notes": ["Every transition is moved up by 0.87 eV, which makes the least direct gap 4.11 eV, as in HSE06. The band gap in HSE06 is 4.09 eV, and without phonons nothing is absorbed between the two.", "The transition across r²SCAN+rVV10's least direct gap, at a point near k = (0.34, 0.23, 0.15), is weak: its Kane energy 2|p|²/m is 0.14 eV, as a mean over polarisations. That is summed over the 2 transitions within about 0.03 eV of the lowest. The first transition at that point whose mean Kane energy is 1 eV or more lies 0.91 eV higher. But absorption is strong just above that gap, so the transition across the least direct gap doesn't describe the edge.", "Some polarisation reaches 1 per μm at 4.11 eV, and at 4.74 eV all of them do, a spread of 0.63 eV. The first polarisation lies at 5° from b and the last at 22° from c, 79° apart. In between, the strongest absorption falls back to 0.15 per μm, at 4.56 eV.", "Up to 11 eV, the mean ε₂, smoothed by 0.1 eV, has 5 peaks, of which the lowest in energy and the most prominent are 0.87 at 4.2 eV, 5.5 at 5.5 eV, 2.0 at 7.7 eV and 2.2 at 9.8 eV.", "The remaining notes are on the crystal's structure and ground state.", "Its volume ends 6% smaller than in the measured structure from which it began. The calculation leaves out thermal and zero-point expansion."]}, "run_times": {"this_property": ["HSE06 single point with band energies (66 atoms, 12 k-points, bands at 8 k-points): 24 s on 32 vCPUs (AMD EPYC).", "r²SCAN+rVV10 single point with independent-particle optics (66 atoms, 30 k-points, 272 bands, k·p interpolation between the k-points): 63 s on 16 vCPUs (Intel Xeon).", "r²SCAN+rVV10 single point with independent-particle optics (66 atoms, 30 k-points, 1 k-point for the optics, 93 empty bands): 49 s on 16 vCPUs (Intel Xeon).", "Together these used 43 vCPU-minutes."]}}